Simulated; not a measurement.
{"formula": "Sn5O2(PO4)2", "space_group": "P-1", "property": "effective masses", "method": {"name": "r²SCAN without spin–orbit coupling or phonons, as the bare bands' conductivity masses, averaged over each edge's carriers at 300 K", "program": "The DFT code and BoltzTraP2 26.3.1", "known_error": "In our tests against HSE06 with spin–orbit coupling, r²SCAN's mean masses were 8% off for the electrons of 12 semiconductors and 13% off for the holes of nine, which were mostly too light."}, "notes": ["A carrier's mass is the harmonic mean over directions.", "The distance to the next band is the least at one k-point, among the states within 0.1 eV of the edge.", "Values are capped at 50 mₑ. A heavier mass is only rough, and the interpolation's noise can make it far too light.", "Coordinates of k are in the reciprocal axes of the conventional cell.", "The remaining notes are on the crystal's structure and ground state.", "The gap in r²SCAN is typically 20 to 30% too narrow, by our tests."], "values": {"electron_mass_mₑ": 0.94, "electron_masses_by_direction_mₑ": {"at 3° from [110]": 0.51, "at 3° from [1−10]": 0.8, "normal to the ab plane": "over 50"}, "electron_density_of_states_mass_mₑ": 1.5, "effective_density_of_conduction_states_at_300_K_per_cm3": 4.6e+19, "conduction_bottom_at": "zone-boundary point k = (0, 0, 0.5)", "distance_to_the_next_conduction_band_eV": 0.41, "hole_mass_mₑ": 1.8, "hole_masses_by_direction_mₑ": {"at 12° from a": 0.81, "at 15° from the normal to the ac plane": 4.3, "at 11° from c": 6.0}, "hole_density_of_states_mass_mₑ": 2.3, "effective_density_of_valence_states_at_300_K_per_cm3": 8.8e+19, "valence_top_at": "zone-boundary point k = (0, 0, 0.5)", "distance_to_the_next_valence_band_eV": 0.04}, "structure": {"cell": {"a": 7.209, "b": 7.233, "c": 12.994, "alpha": 88.56, "beta": 86.54, "gamma": 61.73}, "sites": [["Sn", "2i", -0.0023, 0.3064, 0.3349], ["Sn", "2i", 0.062, 0.7664, 0.3684], ["Sn", "2i", 0.1964, 0.194, 0.8819], ["Sn", "2i", 0.325, 0.6928, 0.1249], ["Sn", "2i", 0.4432, 0.7828, 0.6414], ["P", "2i", 0.0617, 0.8029, 0.8954], ["P", "2i", 0.4768, 0.2385, 0.6223], ["O", "2i", 0.061, 0.7084, 0.212], ["O", "2i", 0.0792, 0.7089, 0.0062], ["O", "2i", 0.1112, 0.6266, 0.8172], ["O", "2i", 0.1154, 0.9093, 0.6494], ["O", "2i", 0.1673, 0.025, 0.1144], ["O", "2i", 0.2232, 0.8839, 0.8808], ["O", "2i", 0.3194, 0.4737, 0.6134], ["O", "2i", 0.3473, 0.7908, 0.3051], ["O", "2i", 0.3582, 0.1197, 0.6655], ["O", "2i", 0.4105, 0.8519, 0.4824]], "relaxed_in": "r²SCAN", "starting_structure": "a calculated one from the Materials Project"}, "ground_state": {"method": "r²SCAN", "program": "dft", "energy_above_hull_meV_per_atom": 0, "magnetic_order": "none"}, "notes_on_the_results": {"notes": ["Electrons, whose edge lies at the zone-boundary point k = (0, 0, 0.5): 0.51 mₑ at 3° from [110], 0.80 at 3° from [1−10] and 320 normal to the ab plane, with a harmonic mean of 0.94. Their density-of-states mass, with all bands and valleys, is 1.50 mₑ. At the edge's own wavevector, the next band lies 0.53 eV higher. Among the states within 0.1 eV of the edge, that vertical distance falls to about 0.41 eV."]}, "run_times": {"this_property": ["r²SCAN single point with band energies, 5 runs (34 atoms, 18 k-points): from 15 s (bands at 56 k-points) to 72 s (bands at 320 k-points) on 16 vCPUs (AMD EPYC), summing to 4.4 min.", "BoltzTraP2, band interpolation and Boltzmann transport (34 atoms, 8 bands, 570 irreducible k-points): 6 s on 4 vCPUs (AMD EPYC).", "Together these used 71 vCPU-minutes."]}}